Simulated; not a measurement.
{"formula": "Cs3TlIn2Br6", "space_group": "C2/m", "property": "refractive index and optical absorption", "method": {"name": "r²SCAN+rVV10 by independent particles, moved to HSE06's gap, without excitons, local fields, phonons or spin–orbit coupling", "program": "dft", "known_error": "In our tests on 54 crystals with direct gaps over 1.2 eV, it missed the refractive index measured below the gap by 3% on average, while Abbe numbers were about a quarter too high, and absorption near the edge was often only half the measured."}, "notes": ["If p, d or f levels of Tl form a band edge, spin–orbit coupling mixes them, which can brighten a weak or forbidden transition, though not one that parity forbids, and can shrink the spread between polarisations.", "The onsets share the error of HSE06's gap. In our tests on 150 semiconductors to which it gave 1 to 4 eV, HSE06 missed the measured gap by 0.3 eV on average, and was up to about 1 eV too narrow in ionic ones.", "In our tests on five halides of Tl or Pb, HSE06's gap with the coupling was 0.4 to 1.0 eV narrower than the measured one.", "Coordinates of k are in the reciprocal axes of the conventional cell.", "The remaining notes are on the crystal's structure and ground state.", "Without spin–orbit coupling, the gap in r²SCAN+rVV10 of a halide of Tl or Pb is typically about 10% too narrow."], "caution": "Some of these results are doubtful; see the notes after them.", "structure": {"cell": {"a": 8.484, "b": 14.695, "c": 8.377, "beta": 109.73}, "sites": [["Cs", "2a", 0, 0, 0], ["Cs", "4g", 0, 0.3334, 0], ["Tl", "2d", 0, 0.5, 0.5], ["In", "4h", 0, 0.1667, 0.5], ["Br", "4i", 0.2407, 0, 0.7244], ["Br", "8j", 0.2418, 0.333, 0.7244]], "relaxed_in": "r²SCAN+rVV10", "starting_structure": "a calculated one from the Alexandria database"}, "values": {"refractive_index_at_long_wavelengths": 1.9, "electronic_permittivity": 3.62, "refractive_index_at_589_nm": 1.97, "refractive_index_at_589_nm_by_polarisation": {"perpendicular to the ab plane": 1.96, "along a": 1.98, "along b": 1.98}, "birefringence_at_long_wavelengths": 0.023, "birefringence_at_589_nm": 0.023, "abbe_number": 17, "onset_of_direct_absorption_at_1_per_μm_eV": 3.7, "onset_above_band_gap_eV": 0.43, "onset_of_direct_absorption_at_10_per_μm_eV": 4.11, "direct_absorption_at_589_nm_per_μm": 0, "efficiency_of_an_ideal_solar_cell_0.5_μm_thick_by_direct_absorption_percent": 0.7}, "ground_state": {"method": "r²SCAN+rVV10", "program": "dft", "energy_above_hull_meV_per_atom": 77, "magnetic_order": "none"}, "notes_on_the_results": {"notes": ["Every transition is moved up by 0.54 eV, which makes the least direct gap 3.29 eV, as in HSE06. That is also its band gap, to within 0.02 eV.", "The transition across r²SCAN+rVV10's least direct gap, at the zone-boundary point k = (0, 0, 0.5), is forbidden or nearly so: its Kane energy 2|p|²/m is under 0.01 eV. The first transition at that point whose mean Kane energy is 1 eV or more lies 1.63 eV higher.", "Direct absorption that is under 1 per μm, but can still matter in a thick piece, begins at the least direct gap of 3.29 eV.", "Some polarisation reaches 1 per μm at 3.52 eV, and at 4.02 eV all of them do, a spread of 0.50 eV. The first polarisation lies perpendicular to the ab plane and the last along b, 90° apart.", "Up to 10 eV, the mean ε₂, smoothed by 0.1 eV, has peaks of 7.7 at 5.8 eV, 5.5 at 6.5 eV and 5.0 at 7.3 eV.", "Spin–orbit coupling, which is left out, narrows the least direct gap by 0.08 eV, and may move the onsets by as much."]}, "run_times": {"this_property": ["HSE06 single point with band energies (12 atoms, 3×3×3 k-mesh, bands at 6 k-points): 33 s on 16 vCPUs (Intel Xeon).", "r²SCAN+rVV10 single point with independent-particle optics (12 atoms, 36 k-points, 136 bands, k·p interpolation between the k-points): 2.0 min on 4 vCPUs (Intel Xeon).", "r²SCAN+rVV10 single point with independent-particle optics (12 atoms, 36 k-points, 1 k-point for the optics, 32 empty bands): 55 s on 4 vCPUs (Intel Xeon).", "Together these used 21 vCPU-minutes."]}}